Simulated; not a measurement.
{"formula": "LaRu2", "space_group": "Fd-3m", "property": "surface energy and work function", "of": {"face": "(1 1 1)", "terminations": ["Ru, with La at 0.56 Å beneath it as cut", "La, with 3 Ru at 1.71 Å beneath it as cut"]}, "method": {"name": "r²SCAN on a slab", "program": "dft", "known_error": "In our r²SCAN tests on four faces of Fe and Ni, work functions were 0.25 to 1.0 eV too low, and Fe's mean surface energy matched measurement; other magnets' are untested."}, "notes": ["Those differ slightly, which adds to the error of any difference between the runs, and can by itself fail a check.", "The slab was started in the crystal's magnetic order, and no other was tried at the face.", "The surface stress is rough: in our test on one face of a metal, it went from 0.8 to 1.9 N/m with the mesh and the thickness.", "The moments are sizes, for each element's outermost atoms, however deep those lie. Each is within a sphere whose radius is about 0.4 of its atom's shortest bond, so a change in that bond at the face changes the value by that alone.", "The cut breaks 36.0 La–Ru (3.15 to 3.23 Å), 12.0 La–La (3.30 Å) and 12.0 Ru–Ru (2.75 Å) bonds per nm², for the two new faces together.", "The slab's two sides differ, so its energy and stress are their means, and any pair of numbers is in the order of the terminations.", "The slab is bare and stoichiometric. A learned potential (PET-OMat) chose its cut and starting positions, from which r²SCAN relaxed it, with its middle held. A reconstruction may have been missed, and no other thickness was tried.", "The remaining notes are on the crystal's structure and ground state.", "A real form can lie above another if it is made at high pressure or temperature. DFT can also misrank two forms, as r²SCAN puts rutile above anatase, and hcp Co above bcc."], "caution": "The crystal's structure or ground state is in some doubt; see the notes after the results.", "structure": {"origin_choice": 2, "cell": {"a": 7.69}, "sites": [["La", "8a", 0.125, 0.125, 0.125], ["Ru", "16d", 0.5, 0.5, 0.5]], "relaxed_in": "r²SCAN", "starting_structure": "a measured one from the Crystallography Open Database", "slab": {"atoms": 24, "thickness_A": 18.2, "surface_cell": {"a": 5.37, "b": 5.37, "gamma": 120.0}}}, "values": {"mean_surface_energy_J_per_m2": 1.35, "work_function_eV": [2.65, 1.9], "mean_tensile_surface_stress_averaged_over_directions_N_per_m": 3.3, "outer_atoms_move_out_from_slab_middle_A": [{"Ru": -0.4}, {"La": -0.1}], "moment_within_spheres_of_topmost_atoms_μB": [{"Ru": 0.01}, {"Ru": 0.28}], "their_moment_within_spheres_in_the_crystal_μB": [{"Ru": 0.0}, {"Ru": 0.58}]}, "ground_state": {"method": "r²SCAN", "program": "dft", "energy_above_hull_meV_per_atom": 62, "magnetic_order": "antiferromagnetic", "kind_of_order_is_decided_in_this_method": false}, "notes_on_the_results": {"notes": ["Another cut of this face gives 1.24 J/m².", "The remaining notes are on the crystal's structure and ground state.", "Another structure of this formula, one built by analogy with a form of LaOs₂, in space group P6_3/mmc, lies 25 meV per atom below the crystal.", "The magnetic order is undecided, since the lowest states are too close to rank with confidence. DFT often gives a metal weak moments that the real one lacks, so this one's may not be real.", "In its magnetic order, a distortion strains the crystal by up to 2.2%, which is averaged out in the structure that is given.", "The ground state leaves out spin–orbit coupling, which is strong on Ru, and can change or remove the moments, and with them the order and any gap."]}, "run_times": {"this_property": ["The learned potential PET-OMat, first guess at the structure, which DFT may not use (12 atoms): 11 s on 4 vCPUs (AMD EPYC).", "The learned potential PET-OMat, screening and relaxations of candidate slabs, 3 runs (at most 96 atoms): from 70 s (1 face) to 3.9 min (7 faces) on 16 vCPUs, summing to 6.6 min.", "r²SCAN relaxation in a fixed cell (24 atoms, 49 k-points, spin-polarised, cell with vacuum, 6 steps): 2.4 min on 16 vCPUs (AMD EPYC).", "r²SCAN relaxation in a fixed cell (72 atoms, 16 k-points, spin-polarised, cell with vacuum, 9 steps): 15 min on 32 vCPUs (AMD EPYC).", "r²SCAN single point, 2 runs (spin-polarised, cell with vacuum): 5.4 min (24 atoms, 121 k-points) and 25 min (36 atoms, 55 k-points) on 16 vCPUs (AMD EPYC).", "r²SCAN single point, 3 runs (spin-polarised): from 80 s (12 atoms, 968 k-points) to 5.0 min (24 atoms, 510 k-points) on 16 vCPUs (AMD EPYC), summing to 8.8 min.", "r²SCAN relaxation in a fixed cell, 2 runs (48 atoms, spin-polarised, cell with vacuum): 9.8 min (16 k-points, 8 steps) and 12 min (28 k-points, 9 steps) on 16 vCPUs (AMD EPYC).", "r²SCAN single point, 5 runs (spin-polarised): from 2.9 min (12 atoms, 900 k-points) to 9.3 min (48 atoms, 36 k-points, cell with vacuum) on 16 vCPUs (AMD EPYC), summing to 31 min.", "r²SCAN single point (72 atoms, 30 k-points, spin-polarised, cell with vacuum): 8.2 min on 32 vCPUs (AMD EPYC).", "r²SCAN relaxation in a fixed cell, 3 runs (36 atoms, 28 k-points, spin-polarised, cell with vacuum): from 53 min (10 steps) to 3.5 h (11 steps) on 16 vCPUs (AMD EPYC), summing to 7.2 h.", "Together these used 156 vCPU-hours.", "These runs were for 6 cuts of its faces together."]}}